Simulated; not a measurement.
{"material": "amorphous SiO₂/largely crystalline HfO₂ with an oxide layer of 50% Na and 50% Zr", "family": "dipole layers between amorphous silica and largely crystalline hafnia", "design": {"dopant": "Zr", "codopant": "Na", "share": 50}, "added_cations_1e14_per_cm2": {"Na": 3.63, "Zr": 3.63}, "method": "Learned potentials made this structure. NEP89 quenched the two films, and PET-MAD relaxed them, and then, with every mass set to 25 u, melted the middle of the stack at 5000 K, held it at 3200 K for 4.5 ps, cooled it to 1400 K in 9 ps and then to 100 K, and relaxed it. r²SCAN at 500 eV (PAW, Γ point, dipole correction) then relaxed it for up to 12 steps, towards 0.12 eV/Å. Atoms tagged 0 stayed where the potentials put them, and those tagged 2 moved as one body. The undoped stacks' and crystalline oxides' values were calculated beforehand in the DFT code, with the same PAW files. A threshold shift is the vacuum step of a blank, which is the same stack with a layer of HfO₂, less this stack's.", "check_against_measurements": "This method missed its check: for six elements, differences between mean shifts were 0.32 V off, where 0.25 was allowed and predicting no change gives 0.44. That supports a large change's direction, and not its size. The other quantities are unchecked. No measured shift was compared for Na. No measured shift was compared for Zr.", "limits": "There is no silicon channel, gate metal or fixed charge, and the layer was put at the interface by hand. The potentials have no explicit long-range electrostatics. PET-MAD's energies favour large dipoles more than r²SCAN's do, so it probably exaggerates differences between layers. The slab's free faces can set its gap. The melt's height is fixed by an assumed volume for each oxide, which the added thickness mostly repeats.", "note": "This is one small glass. Its step scatters from glass to glass by 0.6 to 1.2 V, depending on the layer, so only the mean of many is a prediction. A state's shares are as the DFT code divides it among the atoms, and another division would give other shares.", "zero_of_the_shifts": "The blank only adds HfO₂ to HfO₂, which should shift nothing, yet its vacuum step lies 0.26 ± 0.05 V from that of the stack with no layer, for an unknown cause. So the zero of these shifts is unsure by about that much, and those from the blank were mostly more negative than the measured ones.", "threshold_shift_of_all_cells_V": {"mean": -0.966, "standard_error": 0.083, "cells": 127, "mean_from_the_stack_with_no_layer": -0.701}, "r2SCAN": {"vacuum_step_hafnia_less_silica_eV": 0.267, "slab_gap_eV": 3.536, "highest_filled_state_shares": {"O": 0.93, "Si": 0.0, "Hf": 0.03, "Zr": 0.03, "Na": 0.01}, "lowest_empty_state_shares": {"O": 0.63, "Si": 0.35, "Hf": 0.0, "Zr": 0.0, "Na": 0.02}, "threshold_shift_V": -1.826, "largest_force_left_eV_per_angstrom": 0.075, "dopants": {"Na": {"effective_coordination_number": 4.2, "oxygen_bond_angstrom": 2.382, "share_of_its_oxygens_on_Si": 0.44, "share_of_its_oxygens_on_Hf": 0.5}, "Zr": {"effective_coordination_number": 5.09, "oxygen_bond_angstrom": 2.062, "share_of_its_oxygens_on_Si": 0.35, "share_of_its_oxygens_on_Hf": 0.59}}, "Si_O_Si_bridges": 45, "oxygens_on_one_Si": 6, "O_O_bonds": 0}, "structure_from_the_learned_potentials": {"cell_angstrom": [10.5, 10.5, 29.0], "elements": "O O Si O O O O Si Si O O Si O O O Si O O Si Si Si O O Si O O O Si O O Si Si O O O O O Si Si O O O Si Si O O Si O O Si O O O O O O O O O Si O Si Si O O O O Si Si O O Si O Hf O Hf O Hf Hf O O Hf Hf O O O O Hf O O O O O O O Hf O Hf O Hf O Hf O O Hf O O Hf O O O Hf O Hf O O O O O Hf O O O Hf O O O O Hf Hf O Hf Hf Hf O O O Hf O O O O O Hf Zr Zr Na O O O O O Na O O Zr Na O Zr O O Na", "tags": "011101000101001110010010000011001100010010101110111010100001101011110111112211121121222211222112111112122111222222221111121112121221121222211222111111111111111111", "positions_angstrom": [[2.293, 9.936, 7.4], [8.019, 0.494, 10.042], [5.478, 7.883, 12.287], [2.685, 5.606, 10.875], [10.026, 10.475, 7.605], [9.471, 7.332, 12.508], [7.614, 9.796, 6.297], [3.198, 8.731, 6.806], [0.568, 2.601, 8.873], [3.873, 1.321, 12.746], [9.346, 1.275, 5.508], [4.31, 0.1, 11.798], [1.461, 1.271, 8.881], [9.196, 4.045, 5.64], [3.125, 10.257, 10.743], [6.598, 6.524, 9.933], [6.718, 7.712, 13.267], [6.15, 9.936, 8.452], [1.002, 10.329, 8.3], [7.4, 4.253, 11.681], [3.392, 6.002, 7.682], [3.493, 7.612, 7.959], [6.749, 4.025, 13.103], [0.441, 7.893, 6.006], [5.853, 1.203, 6.491], [0.282, 7.858, 7.647], [1.754, 5.787, 7.749], [6.083, 5.442, 6.948], [8.144, 7.054, 10.092], [5.618, 0.43, 10.939], [0.398, 6.431, 8.458], [9.341, 2.633, 6.429], [6.419, 5.153, 10.759], [3.621, 3.183, 10.923], [2.081, 8.043, 5.734], [0.166, 2.857, 7.331], [4.703, 9.292, 6.324], [2.95, 4.302, 9.974], [6.062, 10.117, 6.836], [10.09, 9.16, 5.424], [1.476, 2.369, 12.19], [6.029, 2.026, 8.951], [2.755, 6.64, 12.131], [9.2, 10.286, 6.2], [0.824, 9.452, 9.684], [1.488, 3.785, 9.461], [0.533, 1.174, 12.812], [9.614, 5.577, 7.862], [0.966, 10.224, 12.239], [3.093, 2.73, 12.428], [9.783, 2.428, 9.794], [6.267, 6.156, 8.391], [4.3, 6.815, 12.609], [4.55, 5.86, 6.481], [9.513, 1.39, 12.2], [10.116, 6.56, 5.494], [7.469, 5.895, 6.174], [5.995, 3.833, 6.952], [8.076, 2.392, 7.409], [6.423, 0.595, 9.602], [4.74, 9.308, 12.666], [9.087, 5.544, 6.285], [8.762, 1.756, 10.822], [3.85, 4.76, 8.652], [9.2, 9.298, 15.433], [2.14, 7.996, 11.502], [5.75, 7.712, 10.659], [1.748, 9.466, 11.059], [6.465, 2.39, 7.434], [7.565, 2.776, 11.064], [0.107, 6.548, 10.054], [9.313, 6.531, 11.158], [4.264, 1.38, 17.656], [8.018, 0.557, 19.455], [4.623, 0.45, 21.566], [8.115, 1.712, 23.145], [8.497, 2.222, 18.618], [1.15, 5.706, 19.339], [3.132, 2.876, 18.184], [6.361, 2.863, 23.574], [8.004, 4.869, 17.754], [6.581, 8.496, 17.965], [9.861, 4.297, 22.043], [6.883, 7.935, 16.091], [4.622, 5.699, 21.561], [9.868, 0.421, 23.519], [1.112, 0.455, 21.562], [4.617, 6.959, 23.142], [1.24, 1.914, 17.879], [0.728, 7.474, 18.523], [9.871, 8.112, 23.572], [8.118, 8.428, 21.759], [4.62, 8.426, 21.754], [1.13, 9.732, 17.575], [4.797, 5.468, 15.246], [4.616, 1.712, 23.145], [6.376, 9.654, 19.857], [4.634, 5.547, 19.464], [6.098, 6.843, 19.029], [6.772, 3.17, 18.192], [0.702, 4.505, 15.066], [1.113, 1.712, 23.144], [3.105, 6.782, 19.13], [1.112, 3.179, 21.752], [1.114, 6.962, 23.139], [2.77, 9.587, 19.771], [3.238, 3.801, 13.569], [9.642, 4.991, 16.397], [6.372, 0.421, 23.517], [4.615, 3.173, 21.75], [2.864, 5.67, 23.504], [9.868, 9.549, 22.046], [8.111, 5.705, 21.562], [2.864, 4.292, 22.04], [8.113, 3.178, 21.754], [1.107, 5.703, 21.559], [4.594, 9.123, 17.857], [2.802, 4.377, 19.847], [8.493, 7.656, 18.623], [9.816, 8.677, 17.356], [6.514, 4.483, 19.953], [2.865, 8.11, 23.57], [2.93, 1.6, 19.806], [4.56, 0.32, 19.302], [9.82, 5.005, 19.969], [6.366, 5.67, 23.518], [2.778, 7.094, 16.241], [6.365, 8.111, 23.576], [2.62, 8.243, 17.847], [6.371, 9.545, 22.048], [8.123, 0.454, 21.563], [1.269, 0.44, 19.317], [8.05, 5.902, 19.458], [6.364, 4.296, 22.044], [9.817, 7.033, 16.181], [9.863, 2.863, 23.572], [2.865, 0.42, 23.512], [8.117, 6.959, 23.146], [2.864, 2.861, 23.57], [0.61, 1.286, 14.397], [9.907, 10.163, 19.819], [1.117, 8.429, 21.748], [9.862, 5.671, 23.514], [2.868, 9.545, 22.045], [8.372, 7.682, 14.649], [2.754, 5.253, 15.12], [0.356, 4.621, 12.89], [6.173, 1.636, 19.422], [8.904, 4.965, 11.552], [8.048, 9.991, 17.728], [2.715, 3.513, 16.285], [4.802, 4.132, 18.093], [8.286, 1.013, 15.909], [9.469, 2.973, 16.127], [1.95, 6.185, 13.418], [0.858, 2.58, 15.938], [4.81, 7.799, 15.148], [0.709, 4.773, 17.693], [6.436, 4.476, 14.999], [8.137, 5.558, 14.984], [6.602, 2.928, 16.213], [8.994, 9.043, 9.395]]}, "structure_after_r2SCAN": {"cell_angstrom": [10.5, 10.5, 29.0], "elements": "O O Si O O O O Si Si O O Si O O O Si O O Si Si Si O O Si O O O Si O O Si Si O O O O O Si Si O O O Si Si O O Si O O Si O O O O O O O O O Si O Si Si O O O O Si Si O O Si O Hf O Hf O Hf Hf O O Hf Hf O O O O Hf O O O O O O O Hf O Hf O Hf O Hf O O Hf O O Hf O O O Hf O Hf O O O O O Hf O O O Hf O O O O Hf Hf O Hf Hf Hf O O O Hf O O O O O Hf Zr Zr Na O O O O O Na O O Zr Na O Zr O O Na", "tags": "011101000101001110010010000011001100010010101110111010100001101011110111112211121121222211222112111112122111222222221111121112121221121222211222111111111111111111", "positions_angstrom": [[2.293, 9.936, 7.4], [8.04, 0.481, 9.958], [5.436, 7.783, 12.229], [2.724, 5.484, 10.886], [10.026, 10.475, 7.605], [9.487, 7.299, 12.464], [7.614, 9.796, 6.297], [3.198, 8.731, 6.806], [0.568, 2.601, 8.873], [3.874, 1.216, 12.683], [9.346, 1.275, 5.508], [4.341, 0.001, 11.749], [1.461, 1.271, 8.881], [9.196, 4.045, 5.64], [3.177, 10.155, 10.666], [6.561, 6.461, 9.941], [6.761, 7.584, 13.054], [6.15, 9.936, 8.452], [1.002, 10.329, 8.3], [7.335, 4.184, 11.697], [3.392, 6.002, 7.682], [3.493, 7.612, 7.959], [6.575, 3.928, 13.054], [0.441, 7.893, 6.006], [5.853, 1.203, 6.491], [0.282, 7.858, 7.647], [1.754, 5.787, 7.749], [6.083, 5.442, 6.948], [8.094, 7.012, 10.119], [5.671, 0.372, 10.94], [0.398, 6.431, 8.458], [9.341, 2.633, 6.429], [6.398, 5.059, 10.705], [3.605, 3.011, 10.775], [2.081, 8.043, 5.734], [0.166, 2.857, 7.331], [4.703, 9.292, 6.324], [2.966, 4.229, 9.94], [6.062, 10.117, 6.836], [10.09, 9.16, 5.424], [1.468, 2.149, 12.042], [6.029, 2.026, 8.951], [2.741, 6.529, 12.127], [9.2, 10.286, 6.2], [0.855, 9.404, 9.643], [1.477, 3.795, 9.43], [0.545, 0.97, 12.715], [9.614, 5.577, 7.862], [1.005, 10.02, 12.184], [3.065, 2.572, 12.28], [9.779, 2.452, 9.791], [6.267, 6.156, 8.391], [4.271, 6.735, 12.646], [4.55, 5.86, 6.481], [9.534, 1.197, 12.103], [10.116, 6.56, 5.494], [7.469, 5.895, 6.174], [5.995, 3.833, 6.952], [8.076, 2.392, 7.409], [6.435, 0.59, 9.588], [4.738, 9.215, 12.622], [9.087, 5.544, 6.285], [8.772, 1.709, 10.788], [3.85, 4.76, 8.652], [9.138, 9.066, 15.318], [2.201, 7.861, 11.377], [5.62, 7.61, 10.59], [1.815, 9.34, 10.99], [6.465, 2.39, 7.434], [7.581, 2.703, 11.103], [0.072, 6.505, 10.047], [9.272, 6.46, 11.152], [4.188, 0.967, 17.399], [7.878, 0.154, 19.196], [4.493, -0.016, 21.287], [7.985, 1.246, 22.866], [8.358, 1.794, 18.289], [1.026, 5.276, 19.083], [3.049, 2.457, 17.94], [6.231, 2.397, 23.295], [7.787, 4.511, 17.38], [6.464, 8.063, 17.736], [9.731, 3.832, 21.763], [6.796, 7.537, 15.868], [4.492, 5.234, 21.281], [9.738, -0.044, 23.24], [0.982, -0.01, 21.282], [4.487, 6.494, 22.863], [1.101, 1.557, 17.694], [0.611, 7.082, 18.36], [9.741, 7.647, 23.293], [7.988, 7.962, 21.48], [4.49, 7.961, 21.474], [1.057, 9.358, 17.368], [4.714, 5.174, 15.158], [4.486, 1.246, 22.866], [6.251, 9.226, 19.604], [4.509, 5.122, 19.205], [5.969, 6.4, 18.778], [6.626, 2.73, 17.923], [0.611, 4.235, 14.836], [0.983, 1.247, 22.864], [2.978, 6.349, 18.914], [0.982, 2.714, 21.473], [0.984, 6.497, 22.86], [2.655, 9.162, 19.535], [3.136, 3.718, 13.337], [9.545, 4.744, 16.1], [6.242, -0.044, 23.237], [4.485, 2.708, 21.471], [2.734, 5.204, 23.225], [9.738, 9.084, 21.766], [7.981, 5.24, 21.282], [2.734, 3.827, 21.76], [7.982, 2.713, 21.475], [0.977, 5.237, 21.28], [4.474, 8.698, 17.622], [2.676, 3.928, 19.567], [8.359, 7.231, 18.412], [9.706, 8.365, 17.244], [6.397, 4.028, 19.669], [2.735, 7.644, 23.291], [2.842, 1.168, 19.547], [4.453, -0.115, 19.04], [9.681, 4.543, 19.66], [6.236, 5.205, 23.239], [2.66, 6.738, 16.08], [6.235, 7.646, 23.296], [2.497, 7.856, 17.688], [6.241, 9.08, 21.768], [7.993, -0.011, 21.284], [1.158, 0.046, 19.08], [7.916, 5.45, 19.174], [6.234, 3.831, 21.765], [9.755, 6.778, 16.014], [9.733, 2.398, 23.293], [2.735, -0.045, 23.233], [7.987, 6.494, 22.867], [2.734, 2.396, 23.291], [0.621, 1.034, 14.288], [9.778, 9.711, 19.482], [0.987, 7.964, 21.469], [9.732, 5.206, 23.235], [2.738, 9.08, 21.766], [8.372, 7.47, 14.47], [2.658, 4.96, 14.998], [0.434, 4.395, 12.662], [6.054, 1.219, 19.188], [8.84, 4.913, 11.569], [7.871, 9.584, 17.502], [2.601, 3.152, 16.066], [4.683, 3.726, 17.822], [8.128, 0.72, 15.695], [9.299, 2.734, 15.81], [1.869, 6.079, 13.356], [0.698, 2.326, 15.825], [4.662, 7.504, 15.066], [0.601, 4.376, 17.409], [6.418, 4.282, 15.005], [8.153, 5.334, 14.677], [6.452, 2.541, 15.947], [9.039, 8.998, 9.552]]}, "run_times": ["melt and quench of 2 cells with the learned potential PET-MAD, 64 runs (162 atoms): 2,088 to 6,656 s each on 4 vCPUs (AMD EPYC, Intel Xeon).", "r²SCAN relaxation, 127 runs (162 atoms): 109 to 982 s each on 16 vCPUs (AMD EPYC, Intel Xeon).", "HSE06 single point, 4 runs (162 atoms): 477 to 1,001 s each on 16 vCPUs (AMD EPYC, Intel Xeon)."]}